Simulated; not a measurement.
{"series": "Guests put into the same voids of amorphous Ru₅₀Ti₅₀", "what_changes": "the guest", "about": "These values are gathered from the members' own records, and the series may have further members that aren't given here. A pair of members is compared in the methods that have both. The methods disagree on it if two put it in opposite orders, each by more than any stated margin, and it's otherwise too close to tell if one is within that margin. Signs are counted likewise. A percentage is null where the mean size is within the margin. Agreement between methods doesn't show that they're right.", "quantities": [{"quantity": "the mean solution energy of an extra atom that was put into a void, against its element, in eV", "methods_and_checks": ["Plane-wave PAW DFT, on paths that a learned potential proposed, in cells of 100 to 120 atoms that learned potentials quenched. The other methods are single points on them, and PBEsol's and RPBE's are scaled to their own volumes. This missed its check. In 16 scored cases in glasses of metals alone, the main method's mean barrier was on average 48% from the measured activation energy of diffusion (Hahn et al., 1987; Dörner and Mehrer, 1991; Sharma et al., 1994; Faupel et al., 2003; Rigoni et al., 2024), and too low in all, where our mark was 20%. So these single hops' barriers and rates shouldn't be taken for those of long-range diffusion. Changes between guests in one glass were off by a mean of 0.18 eV, or 65% of their measured size, and 8 of the 8 over 0.3 eV had the right sign. Ag's mean barrier in CuZr was 32% over a doubtful measurement that we had set aside beforehand. No solution energy was checked. Sites differ, so in nitrides and carbides a case's mean solution energy has a standard error of about 0.24 eV (34% of its typical size), and its mean barrier one of 0.23 eV (18%). In other hosts those are 0.16 eV (26%) and 0.18 eV (16%)."], "members": [{"member": "Li", "note": "In 1 of 6 places it took a host atom's site. Its record has doubts on 1 of 6 places.", "r²SCAN": 0.65, "PBEsol": 0.58, "RPBE": 0.58}, {"member": "Be", "note": "5 of 6 places gave a value. In 1 of 6 places it took a host atom's site. Its record has doubts on 1 of 6 places.", "r²SCAN": -0.08, "PBEsol": -0.1, "RPBE": -0.08}, {"member": "B", "note": "5 of 6 places gave a value. Its record has doubts on 1 of 6 places.", "RPBE": -0.68}, {"member": "Na", "note": "5 of 6 places gave a value. In 2 of 6 places it took a host atom's site.", "r²SCAN": 2.68, "PBEsol": 2.67, "RPBE": 2.67}, {"member": "Mg", "note": "5 of 6 places gave a value. In 3 of 6 places it took a host atom's site.", "PBEsol": 0.7, "RPBE": 0.65}, {"member": "Al", "note": "5 of 6 places gave a value. In 3 of 6 places it took a host atom's site.", "PBEsol": -0.63, "RPBE": -0.59}, {"member": "Si", "note": "5 of 6 places gave a value. In 2 of 6 places it took a host atom's site. Its record has doubts on 1 of 6 places.", "r²SCAN": -1.07, "PBEsol": -1.3, "RPBE": -1.06}, {"member": "P", "note": "In 2 of 6 places it took a host atom's site. Its record has doubts on 3 of 6 places.", "r²SCAN": -2.1, "PBEsol": -2.22, "RPBE": -1.87}, {"member": "K", "note": "5 of 6 places gave a value. In 1 of 6 places it took a host atom's site. Its record has doubts on 1 of 6 places.", "r²SCAN": 4.19, "PBEsol": 4.1, "RPBE": 4.27}, {"member": "Ti", "note": "In 4 of 6 places it took a host atom's site.", "r²SCAN": -0.47, "PBEsol": -0.53, "RPBE": -0.45}, {"member": "V", "note": "5 of 6 places gave a value. In 2 of 6 places it took a host atom's site. Its record has doubts on 1 of 6 places.", "PBEsol": 0.13, "RPBE": 0.17}, {"member": "Cr"}, {"member": "Mn"}, {"member": "Fe"}, {"member": "Co"}, {"member": "Ni"}, {"member": "Cu", "note": "In 1 of 6 places it took a host atom's site. Its record has doubts on 2 of 6 places.", "PBEsol": 0.24, "RPBE": 0.33}, {"member": "Zn", "note": "5 of 6 places gave a value. In 2 of 6 places it took a host atom's site. Its record has doubts on 1 of 6 places.", "PBEsol": 0.13}, {"member": "Ga", "note": "5 of 6 places gave a value. In 2 of 6 places it took a host atom's site.", "r²SCAN": -0.5, "PBEsol": -0.63, "RPBE": -0.43}, {"member": "Ge", "note": "5 of 6 places gave a value. In 2 of 6 places it took a host atom's site.", "r²SCAN": -0.53, "PBEsol": -0.77, "RPBE": -0.5}, {"member": "Y", "note": "4 of 6 places gave a value. In 3 of 6 places it took a host atom's site. Its record has doubts on 1 of 6 places.", "r²SCAN": 0.34, "PBEsol": 0.2, "RPBE": 0.24}, {"member": "Zr", "note": "5 of 6 places gave a value. In 4 of 6 places it took a host atom's site.", "r²SCAN": 0.21, "PBEsol": 0.12, "RPBE": 0.14}, {"member": "Nb", "note": "5 of 6 places gave a value. In 1 of 6 places it took a host atom's site.", "PBEsol": 0.21, "RPBE": 0.24}, {"member": "Mo", "note": "5 of 6 places gave a value. In 1 of 6 places it took a host atom's site. Its record has doubts on 1 of 6 places.", "PBEsol": 0.75, "RPBE": 0.82}, {"member": "Ru", "note": "In 2 of 6 places it took a host atom's site. Its record has doubts on 4 of 6 places.", "r²SCAN": -0.46, "PBEsol": -0.42, "RPBE": -0.38}, {"member": "Rh", "note": "In 1 of 6 places it took a host atom's site."}, {"member": "Pd", "note": "5 of 6 places gave a value. In 2 of 6 places it took a host atom's site.", "PBEsol": -0.36}, {"member": "Ag", "note": "5 of 6 places gave a value. In 3 of 6 places it took a host atom's site. Its record has doubts on 1 of 6 places.", "r²SCAN": 1.12, "PBEsol": 0.83, "RPBE": 1.03}, {"member": "In", "note": "In 3 of 6 places it took a host atom's site. Its record has doubts on 1 of 6 places.", "PBEsol": 0.09, "RPBE": 0.36}, {"member": "Sb", "note": "In 3 of 6 places it took a host atom's site.", "PBEsol": 0.09, "RPBE": 0.3}, {"member": "La", "note": "5 of 6 places gave a value. In 4 of 6 places it took a host atom's site.", "r²SCAN": 1.61, "PBEsol": 1.26, "RPBE": 1.41}, {"member": "Hf", "note": "In 4 of 6 places it took a host atom's site.", "PBEsol": -0.38, "RPBE": -0.34}, {"member": "Ta", "note": "4 of 6 places gave a value. In 2 of 6 places it took a host atom's site. Its record has doubts on 1 of 6 places.", "PBEsol": 0.38, "RPBE": 0.41}, {"member": "W", "note": "5 of 6 places gave a value. In 1 of 6 places it took a host atom's site. Its record has doubts on 1 of 6 places.", "PBEsol": 0.78}, {"member": "Re", "note": "5 of 6 places gave a value. In 1 of 6 places it took a host atom's site.", "PBEsol": 0.65, "RPBE": 0.71}, {"member": "Ir", "note": "In 1 of 6 places it took a host atom's site.", "PBEsol": -0.91, "RPBE": -0.9}, {"member": "Pt", "note": "5 of 6 places gave a value. In 2 of 6 places it took a host atom's site. Its record has doubts on 1 of 6 places.", "r²SCAN": -1.2, "PBEsol": -1.16, "RPBE": -1.09}, {"member": "Au", "note": "In 3 of 6 places it took a host atom's site. Its record has doubts on 1 of 6 places.", "PBEsol": -0.08, "RPBE": 0.06}, {"member": "Bi", "note": "5 of 6 places gave a value. In 3 of 6 places it took a host atom's site. Its record has doubts on 1 of 6 places.", "r²SCAN": 1.27, "RPBE": 1.24}]}, {"quantity": "the mean barrier of the lowest single hop that was found from where it came to rest, in eV", "methods_and_checks": ["Plane-wave PAW DFT, on paths that a learned potential proposed, in cells of 100 to 120 atoms that learned potentials quenched. The other methods are single points on them, and PBEsol's and RPBE's are scaled to their own volumes. This missed its check. In 16 scored cases in glasses of metals alone, the main method's mean barrier was on average 48% from the measured activation energy of diffusion (Hahn et al., 1987; Dörner and Mehrer, 1991; Sharma et al., 1994; Faupel et al., 2003; Rigoni et al., 2024), and too low in all, where our mark was 20%. So these single hops' barriers and rates shouldn't be taken for those of long-range diffusion. Changes between guests in one glass were off by a mean of 0.18 eV, or 65% of their measured size, and 8 of the 8 over 0.3 eV had the right sign. Ag's mean barrier in CuZr was 32% over a doubtful measurement that we had set aside beforehand. No solution energy was checked. Sites differ, so in nitrides and carbides a case's mean solution energy has a standard error of about 0.24 eV (34% of its typical size), and its mean barrier one of 0.23 eV (18%). In other hosts those are 0.16 eV (26%) and 0.18 eV (16%)."], "members": [{"member": "Li", "note": "In 1 of 6 places it took a host atom's site. Its record has doubts on 1 of 6 places.", "r²SCAN": 0.74, "PBEsol": 0.79, "RPBE": 0.73}, {"member": "Be", "note": "5 of 6 places gave a value. In 1 of 6 places it took a host atom's site. Its record has doubts on 1 of 6 places.", "RPBE": 0.77}, {"member": "B", "note": "5 of 6 places gave a value. Its record has doubts on 1 of 6 places.", "r²SCAN": 0.79, "PBEsol": 0.89, "RPBE": 0.75}, {"member": "Na", "note": "5 of 6 places gave a value. In 2 of 6 places it took a host atom's site.", "r²SCAN": 0.77, "PBEsol": 0.76, "RPBE": 0.69}, {"member": "Mg", "note": "5 of 6 places gave a value. In 3 of 6 places it took a host atom's site.", "PBEsol": 0.75, "RPBE": 0.75}, {"member": "Al", "note": "5 of 6 places gave a value. In 3 of 6 places it took a host atom's site.", "r²SCAN": 1.34, "PBEsol": 1.35, "RPBE": 1.25}, {"member": "Si", "note": "5 of 6 places gave a value. In 2 of 6 places it took a host atom's site. Its record has doubts on 1 of 6 places.", "PBEsol": 1.01, "RPBE": 0.9}, {"member": "P", "note": "In 2 of 6 places it took a host atom's site. Its record has doubts on 3 of 6 places.", "r²SCAN": 0.99, "PBEsol": 0.95, "RPBE": 0.89}, {"member": "K", "note": "5 of 6 places gave a value. In 1 of 6 places it took a host atom's site. Its record has doubts on 1 of 6 places.", "r²SCAN": 1.04, "PBEsol": 1.04, "RPBE": 0.94}, {"member": "Ti", "note": "In 4 of 6 places it took a host atom's site.", "r²SCAN": 1.29, "PBEsol": 1.23, "RPBE": 1.21}, {"member": "V", "note": "5 of 6 places gave a value. In 2 of 6 places it took a host atom's site. Its record has doubts on 1 of 6 places.", "PBEsol": 0.99, "RPBE": 0.96}, {"member": "Cr"}, {"member": "Mn"}, {"member": "Fe"}, {"member": "Co"}, {"member": "Ni"}, {"member": "Cu", "note": "In 1 of 6 places it took a host atom's site. Its record has doubts on 2 of 6 places.", "r²SCAN": 0.91, "RPBE": 0.88}, {"member": "Zn", "note": "5 of 6 places gave a value. In 2 of 6 places it took a host atom's site. Its record has doubts on 1 of 6 places.", "r²SCAN": 1.0, "PBEsol": 1.05}, {"member": "Ga", "note": "5 of 6 places gave a value. In 2 of 6 places it took a host atom's site.", "r²SCAN": 1.2, "PBEsol": 1.29, "RPBE": 1.12}, {"member": "Ge", "note": "5 of 6 places gave a value. In 2 of 6 places it took a host atom's site.", "r²SCAN": 1.02, "PBEsol": 1.11}, {"member": "Y", "note": "4 of 6 places gave a value. In 3 of 6 places it took a host atom's site. Its record has doubts on 1 of 6 places.", "r²SCAN": 1.66, "PBEsol": 1.67, "RPBE": 1.62}, {"member": "Zr", "note": "5 of 6 places gave a value. In 4 of 6 places it took a host atom's site.", "r²SCAN": 1.31, "PBEsol": 1.25, "RPBE": 1.19}, {"member": "Nb", "note": "5 of 6 places gave a value. In 1 of 6 places it took a host atom's site.", "r²SCAN": 1.32, "PBEsol": 1.32, "RPBE": 1.22}, {"member": "Mo", "note": "5 of 6 places gave a value. In 1 of 6 places it took a host atom's site. Its record has doubts on 1 of 6 places.", "r²SCAN": 1.01, "PBEsol": 1.08}, {"member": "Ru", "note": "5 of 6 places gave a value. In 2 of 6 places it took a host atom's site. Its record has doubts on 4 of 6 places.", "r²SCAN": 1.19, "PBEsol": 1.21, "RPBE": 1.1}, {"member": "Rh", "note": "In 1 of 6 places it took a host atom's site.", "r²SCAN": 1.1, "RPBE": 1.04}, {"member": "Pd", "note": "5 of 6 places gave a value. In 2 of 6 places it took a host atom's site.", "r²SCAN": 1.2, "PBEsol": 1.29, "RPBE": 1.12}, {"member": "Ag", "note": "5 of 6 places gave a value. In 3 of 6 places it took a host atom's site. Its record has doubts on 1 of 6 places.", "r²SCAN": 1.22, "PBEsol": 1.29, "RPBE": 1.1}, {"member": "In", "note": "In 3 of 6 places it took a host atom's site. Its record has doubts on 1 of 6 places.", "r²SCAN": 1.12, "PBEsol": 1.14, "RPBE": 1.02}, {"member": "Sb", "note": "In 3 of 6 places it took a host atom's site.", "r²SCAN": 0.89, "RPBE": 0.83}, {"member": "La", "note": "5 of 6 places gave a value. In 4 of 6 places it took a host atom's site.", "r²SCAN": 1.22, "PBEsol": 1.28, "RPBE": 1.18}, {"member": "Hf", "note": "In 4 of 6 places it took a host atom's site.", "r²SCAN": 1.27, "PBEsol": 1.14, "RPBE": 1.13}, {"member": "Ta", "note": "4 of 6 places gave a value. In 2 of 6 places it took a host atom's site. Its record has doubts on 1 of 6 places.", "r²SCAN": 1.26, "PBEsol": 1.31, "RPBE": 1.18}, {"member": "W", "note": "5 of 6 places gave a value. In 1 of 6 places it took a host atom's site. Its record has doubts on 1 of 6 places.", "r²SCAN": 1.19, "PBEsol": 1.26, "RPBE": 1.16}, {"member": "Re", "note": "5 of 6 places gave a value. In 1 of 6 places it took a host atom's site.", "r²SCAN": 0.94, "PBEsol": 1.03}, {"member": "Ir", "note": "In 1 of 6 places it took a host atom's site.", "r²SCAN": 1.28, "PBEsol": 1.36, "RPBE": 1.21}, {"member": "Pt", "note": "4 of 6 places gave a value. In 2 of 6 places it took a host atom's site. Its record has doubts on 1 of 6 places.", "r²SCAN": 1.27, "PBEsol": 1.38, "RPBE": 1.19}, {"member": "Au", "note": "In 3 of 6 places it took a host atom's site. Its record has doubts on 1 of 6 places.", "r²SCAN": 1.18, "PBEsol": 1.26, "RPBE": 1.09}, {"member": "Bi", "note": "5 of 6 places gave a value. In 3 of 6 places it took a host atom's site. Its record has doubts on 1 of 6 places.", "r²SCAN": 0.91, "RPBE": 0.86}]}, {"quantity": "the mean energy at that hop's top, against the guest's element, in eV", "methods_and_checks": ["Plane-wave PAW DFT, on paths that a learned potential proposed, in cells of 100 to 120 atoms that learned potentials quenched. The other methods are single points on them, and PBEsol's and RPBE's are scaled to their own volumes. This missed its check. In 16 scored cases in glasses of metals alone, the main method's mean barrier was on average 48% from the measured activation energy of diffusion (Hahn et al., 1987; Dörner and Mehrer, 1991; Sharma et al., 1994; Faupel et al., 2003; Rigoni et al., 2024), and too low in all, where our mark was 20%. So these single hops' barriers and rates shouldn't be taken for those of long-range diffusion. Changes between guests in one glass were off by a mean of 0.18 eV, or 65% of their measured size, and 8 of the 8 over 0.3 eV had the right sign. Ag's mean barrier in CuZr was 32% over a doubtful measurement that we had set aside beforehand. No solution energy was checked. Sites differ, so in nitrides and carbides a case's mean solution energy has a standard error of about 0.24 eV (34% of its typical size), and its mean barrier one of 0.23 eV (18%). In other hosts those are 0.16 eV (26%) and 0.18 eV (16%)."]}]}